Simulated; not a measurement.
{"formula": "Ba2ZnH6", "space_group": "Fm-3m", "property": "relaxed structure and formation energy", "method": {"name": "r²SCAN", "program": "dft", "known_error": "On compounds other than oxides and halides in our tests, it missed measured formation enthalpies by 0.06 eV per atom and volumes by 1.6% on average. Its competing phases and elements may have used any of our builds. Put on one zero, their energies agreed within 0.13 meV per atom in nine of ten, but about one magnetic run in fifty ended in another state."}, "notes": ["A learned potential took the relaxation's first steps, and DFT finished it. No distortion of lower symmetry was looked for, except any that an order of spins or orbitals brings, so the crystal may be unstable against one.", "The hull is built from a list of measured and predicted phases of these elements, in the same method. Most of those were relaxed by a learned potential and then loosely by DFT, which in a few left the potential's cell as it was.", "The formation energy leaves out zero-point energy, which matters with so much hydrogen.", "The formation energy is relative to bcc Ba, hcp Zn and H₂ molecules.", "The gap in r²SCAN is typically 20 to 30% too narrow, by our tests."], "structure": {"cell": {"a": 7.927}, "sites": [["Ba", "8c", 0.25, 0.25, 0.25], ["Zn", "4a", 0, 0, 0], ["H", "24e", 0.2291, 0, 0]], "relaxed_in": "r²SCAN", "before_relaxation": {"source": "a calculated one from the Alexandria database", "space_group": "Fm-3m", "cell": {"a": 7.941}, "sites": [["Ba", "8c", 0.25, 0.25, 0.25], ["Zn", "4a", 0, 0, 0], ["H", "24e", 0.231, 0, 0]]}}, "values": {"formation_energy_eV_per_atom": -0.476, "energy_above_hull_meV_per_atom": 38, "cohesive_energy_eV_per_atom": 2.65, "band_gap_eV": 2.18, "gap_is_direct": false, "least_direct_gap_eV": 2.31, "density_g_per_cm3": 4.62, "volume_Å3_per_atom": 13.84, "magnetic_order": "none", "dimensions_of_bonding": 3, "is_polar": false, "nearest_neighbours_Å": {"Zn–H": 1.82, "Ba–H": 2.81}, "neighbours": {"Ba": "12 H at 2.81 Å [BaH₁₂ cuboctahedron]", "Zn": "6 H at 1.82 Å [ZnH₆ octahedron]", "H": "1 Zn at 1.82 Å and 4 Ba at 2.81 Å"}, "shortest_distances_of_other_pairs_Å": {"Ba–Zn": 3.43, "Ba–Ba": 3.96}, "lowest_mixture_of_other_formulas": [{"formula": "BaZnH4", "space_group": "Pnma", "share_of_atoms": 0.667, "formation_energy_eV_per_atom": -0.453, "structure_is_from": "Alexandria"}, {"formula": "BaH2", "space_group": "Pnma", "share_of_atoms": 0.333, "formation_energy_eV_per_atom": -0.637, "structure_is_from": "the Materials Project"}], "energy_above_that_mixture_meV_per_atom": 38}, "notes_on_the_results": {"notes": ["Through its 12 H, Ba shares faces with 6 Ba and 4 Zn, and corners with 12 Ba. Through its 6 H, Zn shares faces with 8 Ba.", "Another structure of this formula, one built by analogy with a form of Ba₂MgH₆, in space group P-3m1, lies 13 meV per atom above the crystal.", "No moments survive from a start with parallel spins.", "The band gap is indirect, from X to Γ. The least direct gap lies at X."]}, "run_times": {"relaxation_and_ground_state": ["The learned potential PET-MAD, first guess at the structure, which DFT may not use (9 atoms): 16 s on 4 vCPUs (AMD EPYC).", "r²SCAN single point, 2 runs (9 atoms): 7 s (7×7×7 k-mesh) and 9 s (4×4×4 k-mesh, spin-polarised) on 4 vCPUs (Intel Xeon).", "r²SCAN relaxation (9 atoms, 4×4×4 k-mesh, 5 steps): 9 s on 4 vCPUs (Intel Xeon).", "r²SCAN single point with band energies, 2 runs (9 atoms, 4×4×4 k-mesh): 7 s (bands at 6 k-points) and 9 s (bands at 33 k-points) on 4 vCPUs (Intel Xeon).", "Together these used 3.8 vCPU-minutes."]}}